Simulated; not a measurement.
{"formula": "Cs2HfF6", "space_group": "P-3m1", "property": "the optical frequencies, with the atoms that move in each", "method": {"name": "lattice dynamics at Γ, starting from the crystal as relaxed in BEEF-vdW", "program": "VASP 6.6.1", "run_in": "BEEF-vdW", "as_run": ["VASP calculated the vibrations at Γ from displacements in BEEF-vdW, for the relaxed crystal."], "in_general": "The harmonic frequencies at the zone centre of the primitive cell are calculated in the ground state's own method and magnetic order, for a metal or an insulator. They leave out the longitudinal shift, anharmonicity and the rest of the zone, so they can't show that a crystal is stable. Against 15 or more crystals' measurements, r²SCAN's and HSE06's highest frequency was typically 2 or 3% off, more if soft. Our DFT code gives the force constants, or VASP the forces on displaced atoms, from which our own scripts take them. The scripts impose the crystal's symmetry and the acoustic sum rule, and find the modes."}, "notes": ["VASP calculated the vibrations at Γ from displacements in BEEF-vdW, for the relaxed crystal."], "structure": {"cell": {"a": 6.593, "c": 5.231}, "sites": [["Cs", "2d", "1/3", "2/3", 0.3085], ["Hf", "1a", 0, 0, 0], ["F", "6i", 0.148, 0.852, 0.7852]], "relaxed_in": "BEEF-vdW", "starting_structure": "a measured one from the Crystallography Open Database"}, "values": {"lowest_optical_vibration_at_Γ_in_cm⁻¹": 50, "highest_vibration_at_Γ_without_the_longitudinal_shift_in_cm⁻¹": 557}, "notes_on_the_results": {"notes": ["Optical vibrations at Γ in cm⁻¹, each with the element that has the largest share of its kinetic energy: 50 (100% Cs), 52 (52% Cs), 59 (100% F), 61 (×2, 54% F), 67 (×2, 52% Cs), 68 (×2, 54% Cs), 136 (×2, 100% F), 150 (100% F), 170 (75% F), 201 (×2, 73% F), 233 (×2, 100% F), 242 (100% F), 441 (86% F), 447 (×2, 84% F), 450 (×2, 100% F), 557 (100% F). In a polar crystal these are the transverse frequencies.", "Each element's frequency in cm⁻¹, if one of its atoms moved in every primitive cell, all in step, with the other atoms held, as a root mean square over sites and directions: Cs 54, Hf 204 and F 292. The root mean square of all the frequencies at Γ, with the three acoustic ones as zero, is 249 cm⁻¹."]}, "run_times": {"this_calculation": ["VASP, BEEF-vdW forces in one displaced cell for Γ phonons, 7 runs (9 atoms, 60 k-points): 94 s to 3.2 min each on 16 vCPUs (AMD EPYC), summing to 16 min."]}}